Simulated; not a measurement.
{"formula": "Mg2Co5P3", "space_group": "Cmc2_1", "property": "band gap", "method": {"name": "HSE06, without phonons or spin–orbit coupling", "program": "dft", "known_error": "In our tests HSE06 closed several narrow gaps, of up to 0.3 eV, and an optical one of 0.75 eV. A zero can also be false where the real crystal has a lower symmetry."}, "notes": ["The run keeps the crystal's symmetry, so it could miss a gap that needs orbitals or charges to order.", "The remaining notes are on the crystal's structure and ground state.", "r²SCAN puts the magnetic metals Cr, Fe and Co too low in energy beside many of their compounds, so one that has been made can seem unstable, most of all where that element is among its competing phases.", "r²SCAN can give a metal moments that are too large, or that the real one lacks, and can choose the wrong order."], "caution": "Some of these results are doubtful; see the notes after them.", "values": {"band_gap_eV": 0.0}, "structure": {"cell": {"a": 3.689, "b": 21.768, "c": 5.937}, "sites": [["Mg", "4a", 0, 0.0208, 0.001], ["Mg", "4a", 0, 0.3259, 0], ["Co", "4a", 0, 0.0946, 0.3717], ["Co", "4a", 0, 0.2077, 0.8073], ["Co", "4a", 0, 0.2096, 0.2184], ["Co", "4a", 0, 0.3714, 0.5235], ["Co", "4a", 0, 0.4427, 0.1596], ["P", "4a", 0, 0.1096, 0.7425], ["P", "4a", 0, 0.2704, 0.5136], ["P", "4a", 0, 0.454, 0.7865]], "relaxed_in": "r²SCAN", "starting_structure": "a calculated one from the Alexandria database"}, "ground_state": {"method": "r²SCAN", "program": "dft", "energy_above_hull_meV_per_atom": 119, "band_gap_eV": 0.0, "magnetic_order": "antiferromagnetic", "kind_of_order_is_decided_in_this_method": false}, "notes_on_the_results": {"notes": ["The moments change markedly in HSE06: one on Co is 1.30 μB, against 0.31 μB in r²SCAN.", "In a metal a hybrid usually overstates the moments of d electrons, so the larger moment needn't be the right one.", "The remaining notes are on the crystal's structure and ground state.", "The magnetic order is undecided, since the lowest states are too close to rank with confidence."]}, "run_times": {"this_property": ["HSE06 single point with band energies (40 atoms, 30 k-points, bands at 13 k-points, spin-polarised): 7.3 min on 32 vCPUs (Intel Xeon).", "HSE06 single point (40 atoms, 30 k-points, spin-polarised): 3.5 min on 32 vCPUs (Intel Xeon).", "Together these used 5.8 vCPU-hours."]}}